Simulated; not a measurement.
{"formula": "La2FeAgN", "space_group": "P4/mmm", "property": "magnetocrystalline anisotropy and orbital moments", "method": {"name": "r²SCAN with spin–orbit coupling, in the projected form, by second variation, summed by tetrahedra", "program": "dft", "known_error": "On 20 ferromagnetic metals in our tests, given their measured structures and orders, it had the measured easy direction for 16 and the anisotropy constant within a factor of two for 10, but another order can reverse its sign. r²SCAN has no unique form for spins that can tilt. On 60 random magnets with small cells, in the DFT code but with smearing, older PAW data and coarser k-meshes, the spin–orbit part in its multicollinear form, which we trust less, differed from the projected form's by a median of 21%, and had the other sign for 6. In the projected form, second variation came within 10% of self-consistent runs for 56 of the 58 of those that had both."}, "notes": ["In the calculated order, spins are opposed in all of the Fe–Fe pairs at 3.69 Å and in none at 5.34 Å. The real crystal's pattern can be another.", "The anisotropy is for 0 K, and includes the dipolar energy. We haven't tested the orbital moments against measurements.", "The remaining notes are on the crystal's structure and ground state.", "r²SCAN can give a metal moments that are too large, or that the real one lacks, and can choose the wrong order.", "r²SCAN puts the magnetic metals Cr, Fe and Co too low in energy beside many of their compounds, so this crystal's energy above the hull may be too high."], "caution": "Some of these results are doubtful; see the notes after them.", "structure": {"cell": {"a": 5.343, "c": 3.691}, "sites": [["La", "2e", 0, 0.5, 0.5], ["Fe", "1a", 0, 0, 0], ["Ag", "1c", 0.5, 0.5, 0], ["N", "1b", 0, 0, 0.5]], "relaxed_in": "r²SCAN", "starting_structure": "a calculated one from the Alexandria database"}, "values": {"anisotropy_constant_MJ_per_m3": 0.064, "anisotropy_energy_meV_per_magnetic_atom": 0.042, "easy_axis": "c", "direction_is_clear_of_the_k_point_error": true, "orbital_moments_μB": {"spins along c": {"Fe": 0.064}, "spins along a": {"Fe": 0.037}}}, "ground_state": {"method": "r²SCAN", "program": "dft", "energy_above_hull_meV_per_atom": 71, "magnetic_order": "antiferromagnetic"}, "notes_on_the_results": {"notes": ["Spin–orbit coupling is added to the collinear state by second variation. In r²SCAN the spin moments within atomic spheres are Fe ±2.20, Ag ±0.04 μB.", "The easy axis is c. Spins at right angles to it, along a, cost 0.042 meV per magnetic atom more, so K = 0.064 MJ/m³, to within about 0.008 from the k-points and how they are summed.", "In meV per magnetic atom, the energy along a less that along c is made of +0.059 from spin–orbit coupling in second variation with smearing, −0.004 from removing the smearing and −0.013 from the dipolar fields between the atoms (without a sample's shape). Half the change in each element's spin–orbit energy is La −0.201, Fe +0.147, Ag +0.118, N −0.006. That splits what two elements cause together equally between them, and would add up to the first part if second order were exact.", "Orbital moments are means over a site's atoms, projected on orthogonalised (Löwdin) atomic orbitals, in second variation, and positive where parallel to the atom's spin.", "The elements' parts nearly cancel, so second variation may be far off a self-consistent result.", "The dipolar part is summed over the spin density of the run without spin–orbit coupling. It leaves out each atom's field on itself, taking an atom to be all the points that lie nearest to it. With touching spheres as the atoms, it would be −0.019 meV per magnetic atom, in place of −0.013.", "In its projected form, r²SCAN sees the spin density only along the direction that is being tested, so a tilt of the spins away from that direction has no exchange field.", "The finest k-mesh has 1,960 points. The directions' energies are summed on it by tetrahedra, which have no smearing but converge more slowly with the k-mesh. The density, the spin and orbital moments and the elements' shares have a Gaussian smearing of 0.1 eV. The PAW data and the cutoff, of 561 eV, are the defaults of the DFT code."]}, "run_times": {"this_property": ["r²SCAN single point (10 atoms, 245 k-points, spin-polarised): 20 s on 4 vCPUs (Intel Xeon).", "NumPy and SciPy, dipolar sum over the spin density: 4 s on 4 vCPUs (Intel Xeon).", "r²SCAN single point with force-theorem magnetic anisotropy, continued from the converged state (10 atoms, 245 k-points, 1,960-point k-mesh for the non-self-consistent bands, spin-polarised): 3.8 min on 4 vCPUs (Intel Xeon).", "Together these used 17 vCPU-minutes."]}}